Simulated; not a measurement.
{"material": "amorphous SiO₂/largely crystalline HfO₂ with an oxide layer of 50% Sn and 50% Sr", "family": "dipole layers between amorphous silica and largely crystalline hafnia", "design": {"dopant": "Sr", "codopant": "Sn", "share": 50}, "added_cations_1e14_per_cm2": {"Sn": 3.63, "Sr": 3.63}, "method": "Learned potentials made this structure. NEP89 quenched the two films, and PET-MAD relaxed them, and then, with every mass set to 25 u, melted the middle of the stack at 5000 K, held it at 3200 K for 4.5 ps, cooled it to 1400 K in 9 ps and then to 100 K, and relaxed it. r²SCAN at 500 eV (PAW, Γ point, dipole correction) then relaxed it for up to 12 steps, towards 0.12 eV/Å. Atoms tagged 0 stayed where the potentials put them, and those tagged 2 moved as one body. The undoped stacks' and crystalline oxides' values were calculated beforehand in the DFT code, with the same PAW files. A threshold shift is the vacuum step of a blank, which is the same stack with a layer of HfO₂, less this stack's.", "check_against_measurements": "This method missed its check: for six elements, differences between mean shifts were 0.32 V off, where 0.25 was allowed and predicting no change gives 0.44. That supports a large change's direction, and not its size. The other quantities are unchecked. No measured shift was compared for Sn. Measured with Sr alone, in other stacks: the most negative of five caps of unknown dose (Kirsch et al., Applied Physics Letters, 2008), whose shifts were 0.25 to 0.6 V in size (Sivasubramani et al., VLSI Symposium 2007).", "limits": "There is no silicon channel, gate metal or fixed charge, and the layer was put at the interface by hand. The potentials have no explicit long-range electrostatics. PET-MAD's energies favour large dipoles more than r²SCAN's do, so it probably exaggerates differences between layers. The slab's free faces can set its gap. The melt's height is fixed by an assumed volume for each oxide, which the added thickness mostly repeats.", "note": "This is one small glass. Its step scatters from glass to glass by 0.6 to 1.2 V, depending on the layer, so only the mean of many is a prediction. A state's shares are as the DFT code divides it among the atoms, and another division would give other shares.", "zero_of_the_shifts": "The blank only adds HfO₂ to HfO₂, which should shift nothing, yet its vacuum step lies 0.26 ± 0.05 V from that of the stack with no layer, for an unknown cause. So the zero of these shifts is unsure by about that much, and those from the blank were mostly more negative than the measured ones.", "threshold_shift_of_all_cells_V": {"mean": -0.624, "standard_error": 0.077, "cells": 123, "mean_from_the_stack_with_no_layer": -0.378}, "r2SCAN": {"vacuum_step_hafnia_less_silica_eV": -1.035, "slab_gap_eV": 2.925, "highest_filled_state_shares": {"Si": 0.04, "O": 0.94, "Hf": 0.0, "Sn": 0.0, "Sr": 0.01}, "lowest_empty_state_shares": {"Si": 0.01, "O": 0.59, "Hf": 0.1, "Sn": 0.29, "Sr": 0.01}, "threshold_shift_V": -0.438, "largest_force_left_eV_per_angstrom": 0.681, "dopants": {"Sn": {"effective_coordination_number": 4.73, "oxygen_bond_angstrom": 2.038, "share_of_its_oxygens_on_Si": 0.13, "share_of_its_oxygens_on_Hf": 0.67}, "Sr": {"effective_coordination_number": 5.72, "oxygen_bond_angstrom": 2.54, "share_of_its_oxygens_on_Si": 0.46, "share_of_its_oxygens_on_Hf": 0.62}}, "Si_O_Si_bridges": 44, "oxygens_on_one_Si": 8, "O_O_bonds": 0}, "structure_from_the_learned_potentials": {"cell_angstrom": [10.5, 10.5, 29.0], "elements": "Si Si O O O O O Si O O Si O O O Si O O O Si O O Si Si O O O O Si O O O O Si O Si O Si O Si O O O O O Si O Si Si Si O O Si Si O O O O O O Si O O O O O Si O Si Si O Si O O O O Hf O Hf Hf Hf O O O O O O Hf Hf Hf O O O Hf Hf Hf O O O O O Hf O O O O Hf Hf O O Hf O Hf O O O Hf Hf O O O Hf Hf O O Hf O Hf Hf O Hf O Hf O O O O O O O O O O O O Sn O O Sr O O O O Sn O O O Sr Sr O Sr O Sn O Sn", "tags": "00011101010000001100100100011011000111101101111110000000010110110001011022212212211211211212211211212222111122221212121212111122212211111111222211111111111111111111", "positions_angstrom": [[7.484, 8.54, 6.086], [7.099, 0.85, 6.074], [1.597, 6.34, 5.743], [3.416, 0.308, 11.736], [5.048, 4.732, 11.864], [6.583, 9.466, 14.123], [4.735, 9.194, 8.752], [2.003, 10.071, 11.324], [6.748, 2.186, 5.208], [8.294, 9.819, 11.602], [2.865, 2.581, 6.21], [6.34, 3.605, 7.318], [8.898, 7.745, 6.132], [1.711, 3.65, 5.774], [1.023, 4.974, 6.385], [5.766, 0.5, 6.974], [2.882, 1.244, 14.245], [9.31, 5.22, 9.963], [5.43, 6.338, 5.849], [4.28, 2.982, 5.57], [7.68, 4.553, 11.89], [6.027, 9.98, 8.224], [9.657, 0.68, 7.904], [9.565, 2.725, 11.135], [5.428, 6.012, 7.464], [2.886, 7.628, 7.7], [1.308, 4.886, 7.987], [3.561, 4.328, 11.444], [0.609, 6.868, 10.728], [9.919, 5.189, 6.193], [6.863, 10.21, 9.619], [0.724, 6.959, 13.366], [6.574, 5.019, 8.101], [10.076, 2.051, 8.699], [5.82, 3.424, 5.777], [1.448, 3.086, 9.973], [6.312, 0.568, 14.378], [3.374, 2.871, 12.177], [0.947, 6.018, 12.094], [6.456, 7.503, 5.419], [0.85, 0.689, 10.849], [3.38, 8.191, 18.04], [7.07, 8.876, 7.634], [4.666, 5.361, 15.418], [6.397, 5.391, 11.224], [6.428, 4.852, 9.665], [9.172, 4.327, 11.328], [3.721, 1.456, 12.89], [8.351, 9.455, 10.071], [3.097, 2.569, 7.81], [2.08, 8.963, 5.614], [1.762, 10.338, 6.444], [2.645, 7.499, 6.095], [8.332, 1.097, 7.094], [2.472, 10.2, 7.888], [7.482, 9.965, 5.274], [10.321, 6.966, 8.144], [2.503, 9.024, 10.14], [4.007, 6.961, 5.406], [9.85, 6.75, 9.707], [1.424, 9.426, 12.687], [2.395, 1.121, 5.69], [9.444, 10.079, 9.044], [3.475, 4.386, 9.783], [0.201, 0.15, 6.774], [9.241, 6.435, 7.022], [7.943, 5.784, 7.714], [0.227, 2.076, 10.193], [3.154, 8.936, 8.622], [8.675, 7.851, 9.948], [2.334, 3.768, 8.797], [5.884, 4.93, 5.121], [5.601, 4.266, 21.862], [5.604, 7.767, 21.856], [8.129, 0.773, 22.056], [1.86, 7.907, 19.294], [8.126, 7.771, 22.053], [4.345, 0.766, 23.439], [7.333, 8.298, 15.694], [9.594, 4.269, 23.451], [2.875, 7.763, 22.046], [7.724, 1.346, 14.412], [10.323, 1.585, 15.159], [0.354, 0.779, 21.858], [8.162, 8.227, 17.695], [5.508, 0.611, 15.776], [4.346, 4.264, 23.445], [8.667, 2.343, 15.989], [4.641, 9.854, 17.096], [5.635, 2.518, 23.819], [9.535, 6.292, 19.935], [0.35, 4.267, 21.868], [9.595, 7.77, 23.44], [2.515, 4.303, 19.448], [9.913, 9.554, 17.222], [3.195, 2.512, 23.874], [8.018, 4.169, 18.716], [6.846, 3.32, 15.955], [0.386, 9.521, 23.802], [7.659, 6.486, 15.118], [1.763, 9.517, 22.335], [0.352, 7.765, 21.858], [2.879, 0.77, 22.049], [3.196, 9.514, 23.86], [2.074, 6.081, 20.238], [7.672, 0.717, 19.32], [9.588, 4.299, 19.82], [5.739, 5.319, 17.85], [8.445, 6.025, 23.873], [9.598, 0.771, 23.443], [5.605, 0.777, 21.86], [1.759, 2.517, 22.348], [3.557, 8.347, 15.14], [5.634, 9.518, 23.807], [2.016, 3.127, 16.18], [7.011, 6.019, 22.345], [0.419, 0.875, 19.695], [8.126, 4.27, 22.065], [1.854, 2.432, 20.188], [3.196, 6.02, 23.871], [6.219, 4.363, 19.537], [7.013, 9.521, 22.343], [0.614, 0.706, 17.71], [9.015, 9.274, 15.456], [8.158, 7.687, 19.645], [6.722, 2.374, 20.177], [4.343, 7.764, 23.435], [1.758, 6.014, 22.347], [8.447, 9.52, 23.871], [1.647, 1.154, 15.895], [0.385, 6.021, 23.819], [7.011, 2.521, 22.35], [4.323, 3.489, 19.21], [0.458, 8.042, 18.017], [1.023, 9.627, 15.648], [1.739, 6.493, 15.784], [7.214, 9.434, 20.268], [2.808, 5.285, 17.709], [6.881, 6.18, 20.225], [9.48, 9.954, 19.354], [8.447, 2.519, 23.879], [5.634, 6.018, 23.811], [0.387, 2.516, 23.822], [2.875, 4.266, 22.062], [0.975, 4.758, 16.544], [5.566, 8.028, 16.648], [5.786, 0.153, 18.468], [9.622, 0.015, 13.39], [9.407, 2.143, 19.878], [6.364, 6.946, 11.431], [10.347, 4.844, 12.309], [1.81, 9.708, 20.165], [6.561, 5.222, 16.067], [9.642, 4.127, 16.159], [5.32, 1.16, 13.192], [2.44, 5.374, 12.01], [5.793, 9.118, 11.788], [4.408, 2.949, 16.496], [0.624, 4.246, 18.557], [4.149, 1.152, 19.916], [3.238, 0.75, 17.255], [1.721, 8.214, 14.449], [8.361, 0.932, 17.412], [3.738, 6.768, 16.509]]}, "structure_after_r2SCAN": {"cell_angstrom": [10.5, 10.5, 29.0], "elements": "Si Si O O O O O Si O O Si O O O Si O O O Si O O Si Si O O O O Si O O O O Si O Si O Si O Si O O O O O Si O Si Si Si O O Si Si O O O O O O Si O O O O O Si O Si Si O Si O O O O Hf O Hf Hf Hf O O O O O O Hf Hf Hf O O O Hf Hf Hf O O O O O Hf O O O O Hf Hf O O Hf O Hf O O O Hf Hf O O O Hf Hf O O Hf O Hf Hf O Hf O Hf O O O O O O O O O O O O Sn O O Sr O O O O Sn O O O Sr Sr O Sr O Sn O Sn", "tags": "00011101010000001100100100011011000111101101111110000000010110110001011022212212211211211212211211212222111122221212121212111122212211111111222211111111111111111111", "positions_angstrom": [[7.484, 8.54, 6.086], [7.099, 0.85, 6.074], [1.597, 6.34, 5.743], [3.541, 0.327, 11.624], [5.071, 4.892, 11.804], [7.104, 10.236, 13.898], [4.735, 9.194, 8.752], [2.077, 10.174, 11.237], [6.748, 2.186, 5.208], [8.38, 9.821, 11.559], [2.865, 2.581, 6.21], [6.34, 3.605, 7.318], [8.898, 7.745, 6.132], [1.711, 3.65, 5.774], [1.023, 4.974, 6.385], [5.766, 0.5, 6.974], [3.278, 1.687, 13.953], [9.408, 5.251, 9.978], [5.43, 6.338, 5.849], [4.28, 2.982, 5.57], [7.754, 4.588, 11.89], [6.027, 9.98, 8.224], [9.657, 0.68, 7.904], [9.713, 2.808, 11.168], [5.428, 6.012, 7.464], [2.886, 7.628, 7.7], [1.308, 4.886, 7.987], [3.639, 4.484, 11.22], [0.574, 7.008, 10.796], [9.919, 5.189, 6.193], [6.862, 10.208, 9.618], [1.165, 7.012, 13.444], [6.574, 5.019, 8.101], [10.076, 2.051, 8.699], [5.82, 3.424, 5.777], [1.507, 3.21, 9.923], [6.645, 1.296, 13.94], [3.506, 2.917, 11.648], [1.032, 6.14, 12.114], [6.456, 7.503, 5.419], [0.965, 0.808, 10.735], [3.763, 9.218, 17.529], [7.07, 8.876, 7.634], [5.45, 6.27, 15.075], [6.491, 5.448, 11.209], [6.486, 4.859, 9.67], [9.269, 4.415, 11.362], [3.975, 1.66, 12.515], [8.339, 9.446, 10.039], [3.097, 2.569, 7.81], [2.08, 8.963, 5.614], [1.762, 10.338, 6.444], [2.645, 7.499, 6.095], [8.332, 1.097, 7.094], [2.472, 10.2, 7.888], [7.482, 9.965, 5.274], [10.321, 6.966, 8.144], [2.497, 9.038, 10.132], [4.007, 6.961, 5.406], [9.871, 6.804, 9.716], [1.38, 9.668, 12.595], [2.395, 1.121, 5.69], [9.443, 10.068, 9.019], [3.555, 4.584, 9.573], [0.201, 0.15, 6.774], [9.241, 6.435, 7.022], [7.943, 5.784, 7.714], [0.315, 2.185, 10.122], [3.154, 8.936, 8.622], [8.648, 7.848, 9.882], [2.387, 3.834, 8.732], [5.884, 4.93, 5.121], [6.086, 5.531, 21.426], [6.088, 9.031, 21.419], [8.614, 2.038, 21.62], [2.324, 9.119, 18.893], [8.611, 9.036, 21.617], [4.83, 2.031, 23.003], [7.849, 9.138, 15.498], [10.079, 5.534, 23.015], [3.36, 9.028, 21.61], [7.968, 2.232, 13.902], [10.641, 2.156, 14.785], [0.839, 2.044, 21.422], [8.533, 9.41, 17.406], [5.83, 1.538, 15.31], [4.831, 5.529, 23.008], [9.021, 3.124, 15.465], [5.113, 10.969, 16.848], [6.12, 3.783, 23.383], [10.052, 7.378, 19.664], [0.835, 5.531, 21.432], [10.08, 9.034, 23.004], [2.964, 5.494, 18.93], [10.329, 10.655, 16.826], [3.68, 3.777, 23.438], [8.409, 5.517, 18.158], [7.214, 4.095, 15.91], [0.871, 10.786, 23.366], [8.314, 7.301, 15.12], [2.248, 10.782, 21.899], [0.838, 9.03, 21.421], [3.364, 2.034, 21.612], [3.681, 10.779, 23.424], [2.619, 7.285, 19.728], [8.148, 1.916, 18.96], [9.978, 5.461, 19.319], [6.088, 6.75, 17.582], [8.93, 7.289, 23.436], [10.083, 2.035, 23.006], [6.09, 2.041, 21.424], [2.244, 3.781, 21.912], [3.765, 8.538, 14.348], [6.119, 10.782, 23.37], [2.285, 4.004, 15.505], [7.496, 7.284, 21.908], [0.9, 2.056, 19.288], [8.611, 5.534, 21.629], [2.304, 3.658, 19.724], [3.681, 7.284, 23.434], [6.654, 5.686, 19.209], [7.498, 10.786, 21.907], [1.057, 1.77, 17.334], [9.574, 9.998, 15.07], [8.944, 9.007, 19.346], [7.246, 3.677, 19.757], [4.828, 9.029, 22.998], [2.243, 7.278, 21.911], [8.932, 10.785, 23.435], [2.036, 1.97, 15.51], [0.87, 7.286, 23.382], [7.496, 3.785, 21.914], [4.812, 4.769, 18.937], [0.632, 9.221, 18.019], [1.564, 10.386, 15.536], [1.731, 7.548, 15.982], [7.666, 10.66, 19.865], [3.39, 6.01, 17.033], [7.473, 7.463, 19.84], [9.92, 11.141, 19.088], [8.932, 3.784, 23.442], [6.119, 7.283, 23.375], [0.872, 3.781, 23.385], [3.36, 5.53, 21.626], [1.26, 5.615, 16.017], [5.891, 9.189, 16.119], [6.262, 1.405, 18.092], [9.744, 0.665, 12.929], [9.851, 3.323, 19.358], [6.522, 7.002, 11.399], [10.385, 4.996, 12.387], [2.327, 10.946, 19.733], [7.228, 6.022, 16.073], [9.956, 4.877, 15.672], [5.601, 1.513, 12.676], [2.452, 5.396, 11.831], [5.859, 9.083, 12.074], [4.713, 3.966, 15.865], [1.025, 5.402, 18.052], [4.63, 2.448, 19.507], [3.67, 1.822, 16.908], [1.8, 8.714, 14.354], [8.831, 1.84, 16.992], [4.366, 7.654, 16.11]]}, "run_times": ["melt and quench of 2 cells with the learned potential PET-MAD, 64 runs (164 atoms): 2,154 to 6,388 s each on 4 vCPUs (AMD EPYC, Intel Xeon).", "r²SCAN relaxation, 127 runs (164 atoms): 113 to 1,072 s each on 16 vCPUs (AMD EPYC, Intel Xeon).", "HSE06 single point, 3 runs (164 atoms): 432 to 1,224 s each on 16 vCPUs (AMD EPYC, Intel Xeon)."]}